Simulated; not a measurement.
{"formula": "MgZr4Pd5", "space_group": "P4/mmm", "property": "orbital make-up of the electronic states", "method": {"name": "r²SCAN, with Löwdin's projections of the states", "program": "our DFT code", "known_error": "In our tests on 61 crystals, our DFT code and VASP agreed within 0.05 eV on a centre and 1 point on a share nine times in ten, but another choice of orbitals often changes a share by 10 to 60% of itself, and typically moves a centre by 0.1 eV, or by 0.3 for an early metal's d and 0.7 for a metal's p."}, "notes": ["Our DFT code projects the states on free atoms' orbitals, made orthogonal by Löwdin's method, and our own script averages over energy, so counts and shares are approximate.", "A shell's centre is the mean energy of the middle 80% of its filled states, over all its element's atoms, and its marks are the means around their 10% and 90% points. Its count includes its share of the bonds, so a formally empty shell has one too.", "Energies are from the Fermi level, and states are counted down to −12 eV, or −17 for Zr 4d. A shell may have gaps between its marks, so its centre is a mean and needn't be a level. Weight in a distant band can pull a mark far out, and the centre too.", "Densities of states are of both spins, and are converged to about 5%, except beside narrow peaks and in dips. Those at the Fermi level are averaged over about 0.1 eV, so beside a steep edge they take in its tail.", "The rest of the states lies in shells that aren't named, such as most elements' outer s, or in no orbital, as between the atoms. Most metals' empty p shells aren't projected on, so their neighbours' counts and shares take in part of that weight."], "structure": {"cell": {"a": 3.251, "c": 17.119}, "sites": [["Mg", "1a", 0, 0, 0], ["Zr", "2g", 0, 0, 0.1918], ["Zr", "2g", 0, 0, 0.3975], ["Pd", "1d", 0.5, 0.5, 0.5], ["Pd", "2h", 0.5, 0.5, 0.0944], ["Pd", "2h", 0.5, 0.5, 0.2953]], "relaxed_in": "r²SCAN", "starting_structure": "a calculated one from the Alexandria database"}, "values": {"filled_shells": {"Zr 4d": {"electrons_per_atom": 2.9, "centre_eV": -2.48, "lower_mark_eV": -4.8, "upper_mark_eV": -0.2}, "Pd 4d": {"electrons_per_atom": 9.3, "centre_eV": -3.78, "lower_mark_eV": -4.8, "upper_mark_eV": -2.4}}, "states_at_the_fermi_level_per_eV_per_atom": 0.89, "mean_states_per_eV_per_atom_in_ranges_from_the_fermi_level": {"−1.5 to 0 eV": 0.6, "−0.3 to 0 eV": 0.84, "0 to 0.3 eV": 1.01, "0 to 1.5 eV": 0.93}, "shares_at_the_fermi_level_percent": {"Zr 4d": 66, "Pd 4d": 17, "the rest": 17}, "states_at_the_fermi_level_per_eV_per_atom_of_its_element": {"Zr 4d": 1.47, "Pd 4d": 0.29}}, "ground_state": {"method": "r²SCAN", "program": "our DFT code", "energy_above_hull_meV_per_atom": 74, "magnetic_order": "none"}, "notes_on_the_results": {"notes": ["Within 1.5 eV of the Fermi level the density of states, per eV and atom and averaged over about 0.1 eV, is highest (1.18) at +0.55 eV. Within 1.5 eV of the Fermi level it is lowest (0.40) at the lower end of that range."]}, "run_times": {"this_property": ["Our DFT code, r²SCAN single point with density of states (10 atoms, 363 k-points, 1,600-point k-mesh for the density of states): 18 s on 16 vCPUs (AMD EPYC)."]}}